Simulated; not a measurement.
{"formula": "ZrVSi", "space_group": "P4/nmm", "property": "optical response and colour of a metal", "method": {"name": "r²SCAN", "program": "dft", "known_error": "In our tests on 21 metals, its reflectance near 633 nm missed the measured one by 4 percentage points in the median, but by 19 to 28 in copper, TiN and AuAl₂, and in an earlier test by 38 in VN."}, "notes": ["The spectrum is that of independent particles, without local fields or spin–orbit coupling. The free electrons' damping isn't calculated, but taken as 0.1 eV. The transitions between bands are smeared by 0.1 eV, and their lifetimes, which would smooth peaks and dips, are left out.", "A reflectance is a flat surface's at normal incidence, and the colour is that of its mirror reflection in daylight. They and ε are means over polarisations. The film is free-standing and has that mean ε, and the sunlight is AM1.5G. The sphere is far smaller than the wavelength, and a value for a range is a mean over photon energy.", "These are the figures of the magnetic order that is given, and can change much with that order. The plasma energy and colour can be far off if the moments are false.", "The lowest plasmon is taken as the first energy at which ε₁ rises through zero with an ε₂ under 2, or under 5 if that zero is sharp. The strongest peak of energy loss can lie far higher. Over 8 eV ε₁ often grazes zero, so the plasmon can be many eV wide, and another zero could have counted. Its energy hasn't been tested against measurement."], "caution": "The crystal's structure or ground state is in some doubt; see the notes after the results.", "structure": {"origin_choice": 2, "cell": {"a": 3.678, "c": 7.233}, "sites": [["Zr", "2c", 0.25, 0.25, 0.3591], ["V", "2a", 0.75, 0.25, 0], ["Si", "2c", 0.25, 0.25, 0.756]], "relaxed_in": "r²SCAN", "starting_structure": "a measured one from the Crystallography Open Database"}, "values": {"unscreened_plasma_energy_of_free_electrons_eV": 3.42, "least_unscreened_plasma_energy_over_polarisations_eV": 2.36, "polarisation_of_plasmon_and_onset": "across c", "lowest_plasmon_eV": 18.59, "interband_onset_eV": null, "reflectance_percent": {"450 nm": 55, "550 nm": 56, "633 nm": 56, "650 nm": 57}, "permittivity_at_633_nm": {"ε1": 1.1, "ε2": 24}, "interband_ε2": {"0.5 eV": 47, "0.75 eV": 34, "1 eV": 31, "1.25 eV": 32, "1.5 eV": 29, "2 eV": 23, "3 eV": 14, "5 eV": 8.9}, "colour_CIELAB": {"L*": 79, "a*": 1, "b*": 1, "C*": 2}, "sunlight_absorbed_by_an_opaque_piece_percent": 43, "daylight_through_a_10_nm_film_percent": 21, "width_of_hyperbolic_range_eV": 0.0, "absorption_of_a_small_sphere_in_water_um2_per_um3": {"400 to 700 nm": 14, "700 to 1350 nm": 4.4}, "mean_interband_ε2_from_800_to_2500_nm": 34}, "ground_state": {"method": "r²SCAN", "program": "dft", "energy_above_hull_meV_per_atom": 0, "magnetic_order": "antiferromagnetic", "kind_of_order_is_decided_in_this_method": false}, "notes_on_the_results": {"notes": ["The free electrons' plasma energy is 3.42 eV (3.8 across c and 2.4 along c). The plasmon is given for light polarised across c, where the crystal conducts best. That polarisation's ε₁ first rises through zero at 0.83 eV, but with an ε₂ of 32 that is too damped to count as a plasmon. The lowest zero that is sharp, or has little loss, is the plasmon at 18.59 eV.", "Up to 8 eV, the mean ε₂ of the transitions between bands has a local peak of 8.7 at 6.2 eV. For light polarised across c, the ε₂ of the transitions between bands is already over 1 at 0.3 eV, the lowest energy that is looked at, so no onset is given. A clear window, in which it stays under 1 just above the plasmon, is looked for only where the plasmon lies under 5 eV.", "At 633 nm, by axis, ε is 5.3 + 24i across c and −7.2 + 24i along c. Depending on the polarisation, it reflects 53% across c and 63% along c, a contrast of 9 points by the unrounded values.", "The absorption of a small sphere of it in water has no strong, clear peak between 0.5 and 5 eV, but rises to 52 μm² per μm³ by 5 eV. The sphere's plasmon needs ε₁ near −3.5 and a small ε₂.", "From 4.07 eV to 5.78 eV, ε₁ is negative for one polarisation and positive for another, and that is the widest of several such stretches. But to count as hyperbolic it has to be larger in size than ε₂ in both, and no such range is 0.05 eV wide. Within that stretch it comes nearest at 5.20 eV, where ε is −2.5 + 8.2i across c and 2.4 + 7.2i along c.", "The remaining notes are on the crystal's structure and ground state.", "The magnetic order is undecided, since the lowest states are too close to rank with confidence. Only some starts reach its moments, and DFT often gives such a metal moments that the real one lacks, so this one's may not be real."]}, "run_times": {"this_property": ["r²SCAN single point with independent-particle optics (12 atoms, 484 k-points, 99 empty bands, spin-polarised): 17 min on 16 vCPUs (Intel Xeon)."]}}